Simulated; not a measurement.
{"fragment": "CH3C(CH3)CH3", "formula": "C4H9", "face": "RuAl(100)", "about": "Part of a network of reactions for the thermal atomic layer deposition of RuAl on itself. The slab was cut from the crystal at rev-vdW-DF2's lattice (a = 2.993 Å), and is 8.8 Å thick, with its lowest 57% of atoms held and Al outermost. In rev-vdW-DF2 it had the lowest surface energy of 8 endings of 5 low-index faces that aren't polar, each in its smallest cell, at chemical potentials midway between those of the film's equilibria with its two neighbouring solids. In rev-vdW-DF2's tests of this slab with Cl, CO and an adatom, a finer k-mesh than the energies' moved an energy of adsorption by up to 0.02 eV (0.9%), a wider cell (where the site was the same) by 0.02 eV (0.9%), and more held layers by 0.02 eV (1.2%), where the percentages are of those energies' mean size.", "method": "Plane-wave PAW DFT. rev-vdW-DF2 made the structures and vibrations, from starts that learned potentials proposed, and r²SCAN+rVV10, optB88-vdW and RPBE are single points on those structures. optB88-vdW is close kin to rev-vdW-DF2, so their agreement shows little, and RPBE has no dispersion, so it binds large fragments too weakly. A star marks what is adsorbed. Each fragment is alone in its cell on a clean face, where a film that grows is crowded and rough. Energies are electronic, with no zero-point energy unless they say so. The slab is Al48Ru36, with its lowest 48 atoms held, in a cell of 1.07 nm² by 25 Å, with a dipole correction. Its k-mesh is 2×2 shifted for structures and 3×3 for energies, which are extrapolated from a Gaussian smearing of 0.2 eV. Each energy had a search for lower electronic states. rev-vdW-DF2's also tested for a magnet, and the other methods have spin only where it found one. Free molecules and solids were relaxed in rev-vdW-DF2 too, in cells and meshes of their own, and each method has one cutoff for them and the slab. Atoms count as bonded within 1.22 times the sum of their covalent radii plus 0.1 Å, and hollows of different stacking aren't told apart. Wavenumbers are with the slab held still, so by the reduced mass the stretch of a bond to one of its atoms is too low, by up to about half where that atom is much the lighter.", "search": "The learned potential PET-MAD relaxed 112 starts, which were made by docking it at random sites. It then tried 64 changes to the lowest. Another learned potential relaxed 144 more starts. DFT relaxed 2 of the proposed structures.", "known_errors": ["Against 9 binding energies of H, O and small molecules on Ru, Rh and Ir, derived from measurements, the mean absolute error was 0.33 eV (29% of the mean size) in rev-vdW-DF2, 0.49 (43%) in r²SCAN+rVV10, 0.33 (29%) in optB88-vdW and 0.29 (25%) in RPBE. In rev-vdW-DF2, all of them were too strong. RPBE's error is mostly that of NH₃ and two alkanes, which it binds too weakly or not at all. In rev-vdW-DF2, 7 differences between them of over 0.2 eV (0.61 on average) were 25% off, and 100% had the right sign. So rev-vdW-DF2 missed our pass mark (0.2 eV and 25%, with differences under 50% off and 85% right in sign). Trends between faces are barely tested. No measured case had a halogen, a precursor or a large ligand, or was on Mo or a compound.", "A random 75 early fragments were searched again, about three times as hard and from another seed. In rev-vdW-DF2 that found a state over 0.1 eV lower (3% of a mean formation energy) in 6 of them, by at most 0.8 eV. The larger ones among them had had about 50 to 65 starts on PET-MAD, where later ones have 112."], "first_starts_that_became_something_else_on_PET-MAD": {"CH3C(CH2)CH3* + H*": 3}, "formation_energy_eV": {"reaction": "4 CH4(g) → CH3C(CH3)CH3* + 3.5 H2(g)", "rev-vdW-DF2": 1.86, "r²SCAN+rVV10": 2.26, "optB88-vdW": 1.76, "RPBE": 3.08, "range": "1.32 eV, 59% of their mean size (0.50 eV without RPBE)", "signs": "agree"}, "in_rev-vdW-DF2": {"bonded": "C to 1 Al", "bonds_to_the_slab_Å": {"C5–Al(s)": [2.08]}, "own_bonds_Å": {"C1–C5": 1.53, "C5–C6": 1.53, "C5–C10": 1.53}, "bader_charge_e": -0.83, "bader_charges_e": {"C1": 0.0, "C5": -0.51, "C6": 0.02, "C10": 0.01}, "work_function_eV": {"clean": 3.36, "with_it": 3.63}, "largest_move_of_a_slab_atom_Å": 0.32, "structure_Å": "C1 0.00 0.00 2.89; H2 -0.20 1.02 2.50; H3 -0.02 0.09 4.00; H4 1.03 -0.28 2.61; C5 -1.03 -1.02 2.39; C6 -0.69 -2.38 3.00; H7 -0.70 -2.34 4.11; H8 0.31 -2.74 2.70; H9 -1.42 -3.16 2.71; C10 -2.41 -0.59 2.91; H11 -3.20 -1.31 2.63; H12 -2.71 0.41 2.52; H13 -2.41 -0.50 4.01; Al(s) -1.02 -1.10 0.32"}, "run_times": ["a search for a fragment's poses with the learned potential PET-MAD (97 atoms): 347 s on 16 vCPUs (AMD EPYC).", "relaxations with a learned potential, and not DFT (97 atoms): 23 s on one shared H100.", "rev-vdW-DF2 relaxation of a slab, 3 runs (84 to 97 atoms): 28 to 189 s each on 16 vCPUs (AMD EPYC).", "rev-vdW-DF2 single point on a slab, with a search for lower electronic states, 3 runs (84 to 97 atoms): 19 to 318 s each on 16 vCPUs (AMD EPYC).", "r²SCAN+rVV10 single point on a slab, with a search for lower electronic states, 2 runs (84 to 97 atoms): 89 to 144 s each on 16 vCPUs (AMD EPYC).", "optB88-vdW single point on a slab, with a search for lower electronic states, 2 runs (84 to 97 atoms): 42 to 50 s each on 16 vCPUs (AMD EPYC).", "RPBE single point on a slab, with a search for lower electronic states, 2 runs (84 to 97 atoms): 21 to 41 s each on 16 vCPUs (AMD EPYC).", "rev-vdW-DF2 force constants of an adsorbate by finite differences in the DFT code, 3 runs (97 atoms): 362 to 603 s each on 16 vCPUs (AMD EPYC)."]}